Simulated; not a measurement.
{"formula": "Ca12Ag6In", "space_group": "Im-3", "property": "plasma frequency and Fermi velocity", "method": {"name": "r²SCAN", "program": "The DFT code and BoltzTraP2 26.3.1", "known_error": "In our tests on 28 metals, its plasma frequencies missed the measured ones by 13% in the median and were mostly too high, most of all in the magnets Fe and FeSn, at 1.7 and 2.6 times the measured."}, "notes": ["BoltzTraP2 interpolated the bands from 1087 irreducible k-points. The sums over the Fermi surface are at 300 K, without spin–orbit coupling. The plasma frequency is Drude's, unscreened. All electrons are taken to have one mean free path λ, which isn't calculated. Correlations that make electrons heavier are left out."], "structure": {"cell": {"a": 10.527}, "sites": [["Ca", "24g", 0, 0.1814, 0.2917], ["Ag", "12e", 0.1299, 0, 0.5], ["In", "2a", 0, 0, 0]], "relaxed_in": "r²SCAN", "starting_structure": "a calculated one from the Alexandria database"}, "values": {"plasma_frequency_eV": 2.33, "rms_fermi_velocity_1e5_m_per_s": 2.88, "resistivity_times_mean_free_path_1e-16_ohm_m2": 28.5}, "ground_state": {"method": "r²SCAN", "program": "dft", "energy_above_hull_meV_per_atom": 50, "magnetic_order": "none"}, "notes_on_the_results": {"notes": ["On their own k-mesh, these sums have 0.77 states per eV and atom at the Fermi level."]}, "run_times": {"this_property": ["r²SCAN single point with band energies, 10 runs (19 atoms, 5×5×5 k-mesh): from 10 s (bands at 11 k-points) to 2.2 min (bands at 543 k-points) on 16 vCPUs, summing to 12 min.", "BoltzTraP2, band interpolation and Boltzmann transport, 5 runs (19 atoms): from 2 s (11 bands, 159 irreducible k-points) to 18 s (11 bands, 1,087 irreducible k-points) on 4 vCPUs (AMD EPYC), summing to 32 s.", "Together these used 3.1 vCPU-hours."]}}